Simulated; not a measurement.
{"formula": "RhPdCuSb", "space_group": "F-43m", "property": "optical response and colour of a metal", "method": {"name": "r²SCAN", "program": "dft", "known_error": "In our tests on 21 metals, its reflectance near 633 nm missed the measured one by 4 percentage points in the median, but by 19 to 28 in copper, TiN and AuAl₂, and in an earlier test by 38 in VN."}, "notes": ["The spectrum is that of independent particles, without local fields or spin–orbit coupling. The free electrons' damping isn't calculated, but taken as 0.1 eV. The transitions between bands are smeared by 0.1 eV, and their lifetimes, which would smooth peaks and dips, are left out.", "A reflectance is a flat surface's at normal incidence, and the colour is that of its mirror reflection in daylight. They and ε are means over polarisations. The film is free-standing and has that mean ε, and the sunlight is AM1.5G. The sphere is far smaller than the wavelength, and a value for a range is a mean over photon energy. The dip is the lowest clear local minimum from 390 to 750 nm, and its place is only rough.", "r²SCAN puts the filled d bands of Cu too high, so any transitions from them begin too low, in a true metal by some tenths of an eV.", "The lowest plasmon is taken as the first energy at which ε₁ rises through zero with an ε₂ under 2, or under 5 if that zero is sharp. The strongest peak of energy loss can lie far higher. Over 8 eV ε₁ often grazes zero, so the plasmon can be many eV wide, and another zero could have counted. Its energy hasn't been tested against measurement."], "structure": {"cell": {"a": 6.232}, "sites": [["Rh", "4a", 0, 0, 0], ["Pd", "4b", 0.5, 0.5, 0.5], ["Cu", "4c", 0.25, 0.25, 0.25], ["Sb", "4d", 0.75, 0.75, 0.75]], "relaxed_in": "r²SCAN", "starting_structure": "a calculated one from the Alexandria database"}, "values": {"unscreened_plasma_energy_of_free_electrons_eV": 6.39, "lowest_plasmon_eV": 18.02, "interband_onset_eV": null, "reflectance_percent": {"450 nm": 35, "550 nm": 43, "633 nm": 51, "650 nm": 50}, "permittivity_at_633_nm": {"ε1": -2.9, "ε2": 12}, "dip_in_reflectance": {"wavelength_nm": 440, "reflectance_percent": 34}, "interband_ε2": {"0.5 eV": 38, "0.75 eV": 9.0, "1 eV": 5.1, "1.25 eV": 7.6, "1.5 eV": 9.9, "2 eV": 11, "3 eV": 9.7, "5 eV": 7.6}, "plasmonic_quality_−ε1/ε2_at_633_nm": 0.24, "colour_CIELAB": {"L*": 72, "a*": 4, "b*": 10, "C*": 11}, "sunlight_absorbed_by_an_opaque_piece_percent": 40, "daylight_through_a_10_nm_film_percent": 41, "absorption_of_a_small_sphere_in_water_um2_per_um3": {"400 to 700 nm": 22, "700 to 1350 nm": 8.8}, "mean_interband_ε2_from_800_to_2500_nm": 10}, "ground_state": {"method": "r²SCAN", "program": "dft", "energy_above_hull_meV_per_atom": 88, "magnetic_order": "none"}, "notes_on_the_results": {"notes": ["The mean ε₁ first rises through zero at 2.34 eV, but with an ε₂ of 9.2 that is too damped to count as a plasmon. The lowest zero that is sharp, or has little loss, is the plasmon at 18.02 eV.", "Up to 8 eV, the mean ε₂ of the transitions between bands has local peaks of 12 at 1.9 eV, 10 at 3.2 eV and 9.7 at 4.8 eV. It is already over 1 at 0.3 eV, the lowest energy that is looked at, so no onset is given. A clear window, in which it stays under 1 just above the plasmon, is looked for only where the plasmon lies under 5 eV.", "Between 0.5 and 5 eV, a small sphere of it in water absorbs with its most prominent peak at 4.03 eV, where its cross-section for each volume is 48 μm² per μm³ and ε is 0.34 + 6.8i. The sphere's plasmon needs ε₁ near −3.5 and a small ε₂."]}, "run_times": {"this_property": ["r²SCAN single point with independent-particle optics (4 atoms, 1,024 k-points, 66 bands, k·p interpolation between the k-points): 34 s on 4 vCPUs (AMD EPYC)."]}}